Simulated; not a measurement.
{"formula": "MoMnP2", "space_group": "P6_3/mmc", "property": "magnetic ground state among collinear orders", "method": {"name": "r²SCAN", "program": "dft", "known_error": "On metals of V to Ni other than oxides and halides in our tests, it told rightly whether a magnet has a net moment or is an antiferromagnet in 82 of 96, made strong magnets' net moments 14% too large on average, and gave moments to 13 of 22 that have no magnetic order. Its competing phases and elements may have used any of our builds. Put on one zero, their energies agreed within 0.13 meV per atom in nine of ten, but about one magnetic run in fifty ended in another state."}, "notes": ["The moments are spins alone, and a site's is that within a sphere whose radius is about 0.4 of its atom's shortest bond.", "Plain r²SCAN's moments in the antiferromagnetic metals that we tested were about right where the measured ones are large, but 1 to 2 μB too high where those are about 2 μB or less. Plain r²SCAN also gives moments, small or large, to many metals that have no magnetic order."], "caution": "Some of these results are doubtful; see the notes after them.", "values": {"magnetic_order": "antiferromagnetic", "kind_of_order_is_decided_in_this_method": true, "net_moment_μB_per_formula_unit": 0.0, "site_moments_μB": {"Mn": [2.7, -2.7], "P": [0.05, -0.05]}, "list_of_orders": [{"order": "the ground state's order (spins opposed in none of the Mn–Mn pairs at 3.26 Å and all at 6.02 Å)", "energy_meV_per_magnetic_atom": -25}, {"order": "spins opposed in none of the Mn–Mn pairs at 3.26 Å and half at 6.02 Å", "energy_meV_per_magnetic_atom": -13.7}, {"order": "parallel spins", "energy_meV_per_magnetic_atom": 0}, {"order": "spins opposed in 2/3 of the Mn–Mn pairs at 3.26 Å and all at 6.02 Å", "energy_meV_per_magnetic_atom": 27}]}, "structure": {"cell": {"a": 3.261, "c": 12.113}, "sites": [["Mo", "2b", 0, 0, 0.25], ["Mn", "2a", 0, 0, 0], ["P", "4f", "1/3", "2/3", 0.1196]], "relaxed_in": "r²SCAN", "starting_structure": "a calculated one from the Alexandria database"}, "ground_state": {"method": "r²SCAN", "program": "dft", "energy_above_hull_meV_per_atom": 3}, "notes_on_the_results": {"notes": ["By their coarse meshes of k-points, the list's energies can be several meV off.", "Spins are parallel out to 5.65 Å, and opposed in all of the Mn–Mn pairs at 6.06 Å and in none at 6.52 Å. The spins form alternating (001) layers, 6.1 Å apart.", "This is the lowest state found from 14 collinear starts. The list's distances and energies, per Mn, are from rougher runs with fewer k-points, on the structure relaxed from parallel spins. With the two compared states relaxed and with the full k-points, this state lies 33 meV per Mn below parallel spins. The list leaves out further states, from +32 up."]}}